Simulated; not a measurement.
{"material": "amorphous SiO₂/largely crystalline HfO₂ with an oxide layer of Sc, at 10.9×10¹⁴ cations/cm²", "family": "thinner and thicker dipole layers between amorphous silica and largely crystalline hafnia", "design": {"dopant": "Sc", "codopant": null, "share": 50, "cations": 12}, "added_cations_1e14_per_cm2": {"Sc": 10.88}, "method": "Learned potentials made this structure. NEP89 quenched the two films, and PET-MAD relaxed them, and then, with every mass set to 25 u, melted the middle of the stack at 5000 K, held it at 3200 K for 4.5 ps, cooled it to 1400 K in 9 ps and then to 100 K, and relaxed it. r²SCAN at 500 eV (PAW, Γ point, dipole correction) then relaxed it for up to 12 steps, towards 0.12 eV/Å. Atoms tagged 0 stayed where the potentials put them, and those tagged 2 moved as one body. The undoped stacks' and crystalline oxides' values were calculated beforehand in the DFT code, with the same PAW files. A threshold shift is the vacuum step of a blank, which is the same stack with a layer of HfO₂, less this stack's. The blank's layer has as many cations as this one. What HSE06 adds to the blank is taken from a blank with eight. No cell was tested for whether bonds still join the silica to the hafnia.", "check_against_measurements": "At this dose the method failed its check. With La, Al and Y, mean shifts from the blank were 0.37 V off, where predicting no shift gives 0.29, though the three came out in the measured order. From the stack with no layer, which wasn't the check's zero, they were 0.20 V off. The measured values were interpolated or scaled from other doses, and the other elements and quantities are unchecked at this one. Measured with Sc alone, in other stacks: −0.05 V for a whole film of its oxide, with fixed charge taken out (Adachi et al., ECS Transactions 11(4), 157, 2007).", "limits": "There is no silicon channel, gate metal or fixed charge, and the layer was put at the interface by hand. The potentials have no explicit long-range electrostatics. PET-MAD's energies favour large dipoles more than r²SCAN's do, so it probably exaggerates differences between layers. The slab's free faces can set its gap. The melt's height is fixed by an assumed volume for each oxide, which the added thickness mostly repeats.", "note": "This is one small glass. Its step scatters from glass to glass by 0.6 to 1.2 V, depending on the layer, so only the mean of many is a prediction. A state's shares are as the DFT code divides it among the atoms, and another division would give other shares.", "zero_of_the_shifts": "The blank only adds HfO₂ to HfO₂, which should shift nothing, yet its vacuum step lies 0.41 ± 0.05 V from that of the stack with no layer, for an unknown cause. So the zero of these shifts is unsure by about that much, and those from the blank were mostly more negative than the measured ones. This layer's mean shift is negative from the blank and positive from the stack with no layer, so the calculation doesn't show which way it moves a threshold.", "threshold_shift_of_all_cells_V": {"mean": -0.152, "standard_error": 0.078, "cells": 127, "mean_from_the_stack_with_no_layer": 0.263}, "r2SCAN": {"vacuum_step_hafnia_less_silica_eV": -1.698, "slab_gap_eV": 4.176, "highest_filled_state_shares": {"O": 0.94, "Si": 0.03, "Hf": 0.0, "Sc": 0.03}, "lowest_empty_state_shares": {"O": 0.37, "Si": 0.0, "Hf": 0.43, "Sc": 0.2}, "threshold_shift_V": -0.057, "largest_force_left_eV_per_angstrom": 0.091, "dopants": {"Sc": {"effective_coordination_number": 4.84, "oxygen_bond_angstrom": 2.073, "share_of_its_oxygens_on_Si": 0.49, "share_of_its_oxygens_on_Hf": 0.54}}, "Si_O_Si_bridges": 38, "oxygens_on_one_Si": 20, "O_O_bonds": 0}, "structure_from_the_learned_potentials": {"cell_angstrom": [10.5, 10.5, 30.0], "elements": "O Si O Si O O O O O O Si O Si O O O O Si O Si O O O Si O O Si O O O O Si Si Si O O Si O Si O O O O O O O Si Si Si O Si O Si Si O Si O O O O Si O Si Si O O O O O O Si O O Hf O O Hf Hf Hf Hf O Hf O O Hf O Hf Hf Hf Hf O Hf O O O Hf O O Hf Hf O O O O O O O O O O O Hf Hf O O O O O Hf O Hf Hf O Hf Hf O O O Hf O O O O O O O Hf O O O O O O O O Sc O O Sc O O Sc O O Sc O O O O O O Sc O O Sc Sc O Sc Sc O Sc Sc Sc O", "tags": "011100111010010010100100011001100000111000110001110100000111101111111011211212222112122221111221122112222122121211212221211211122221121111121211111111111111111111111111111111", "positions_angstrom": [[3.092, 1.121, 7.77], [9.446, 9.895, 10.716], [5.361, 5.915, 9.958], [6.688, 8.97, 11.297], [2.183, 6.984, 5.979], [3.866, 6.94, 8.02], [1.917, 2.44, 9.411], [9.758, 8.618, 9.682], [2.859, 10.242, 12.463], [9.058, 6.115, 8.688], [4.421, 10.135, 12.976], [5.565, 9.463, 7.612], [1.804, 0.98, 8.736], [0.121, 6.381, 10.864], [3.583, 2.873, 5.956], [0.832, 9.074, 6.618], [9.149, 0.847, 9.971], [8.568, 6.41, 7.178], [1.942, 10.485, 10.003], [7.041, 9.083, 8.174], [3.903, 4.361, 8.253], [4.899, 3.398, 15.313], [1.005, 6.893, 8.291], [4.42, 4.039, 6.739], [9.868, 6.897, 6.289], [6.346, 7.501, 11.919], [9.452, 8.775, 14.991], [9.535, 0.22, 5.61], [8.294, 2.97, 8.239], [1.29, 1.878, 12.065], [5.457, 9.915, 11.726], [8.001, 0.454, 6.142], [0.483, 0.132, 6.344], [3.167, 1.306, 6.165], [6.786, 10.088, 5.404], [8.024, 4.979, 6.555], [2.916, 5.739, 11.965], [7.084, 5.083, 11.976], [7.95, 3.771, 12.456], [7.524, 7.674, 7.42], [7.779, 2.079, 5.964], [0.487, 0.898, 7.791], [6.804, 8.82, 9.709], [9.521, 4.181, 12.884], [7.997, 10.326, 7.672], [5.934, 3.531, 6.946], [3.774, 6.914, 6.375], [8.784, 2.476, 9.782], [1.611, 0.33, 11.587], [2.352, 7.108, 12.608], [7.532, 3.424, 6.888], [4.495, 5.589, 12.355], [3.947, 5.738, 9.126], [5.308, 9.598, 6.015], [4.627, 8.132, 5.664], [0.841, 7.464, 6.767], [4.285, 0.281, 5.598], [7.85, 2.772, 11.136], [8.16, 9.531, 11.673], [0.195, 10.03, 11.764], [0.231, 0.788, 16.162], [4.343, 5.45, 5.911], [10.244, 7.018, 9.442], [5.858, 5.999, 11.513], [10.001, 3.464, 10.017], [1.454, 6.205, 14.915], [1.811, 4.627, 12.408], [2.81, 5.584, 10.297], [7.228, 1.649, 16.676], [1.712, 0.873, 5.533], [1.246, 4.885, 15.831], [7.909, 9.264, 14.83], [3.607, 3.058, 22.589], [8.833, 6.252, 16.886], [0.086, 6.437, 18.75], [8.808, 8.304, 24.543], [3.732, 10.063, 20.468], [10.105, 3.053, 24.172], [2.193, 8.306, 23.071], [4.857, 3.054, 24.173], [6.328, 10.054, 22.781], [6.143, 1.201, 18.374], [4.963, 8.394, 20.691], [8.857, 6.552, 22.586], [8.824, 10.134, 20.503], [8.807, 1.306, 24.543], [10.104, 6.553, 24.171], [10.106, 10.052, 24.172], [7.442, 1.303, 23.068], [1.29, 4.816, 19.185], [2.42, 8.281, 20.934], [3.926, 2.912, 20.48], [3.006, 8.34, 16.469], [8.857, 10.052, 22.586], [3.559, 8.306, 24.547], [6.432, 4.679, 18.993], [10.014, 0.851, 17.64], [3.558, 4.81, 24.548], [2.192, 4.806, 23.072], [3.968, 6.505, 20.564], [10.155, 4.805, 16.32], [0.749, 4.804, 24.594], [3.558, 1.307, 24.546], [8.808, 4.805, 24.544], [1.08, 6.555, 22.783], [10.251, 4.811, 20.654], [8.858, 3.054, 22.585], [6.001, 8.303, 24.592], [10.23, 1.155, 20.338], [6.33, 3.053, 22.783], [4.629, 1.264, 16.921], [4.856, 10.053, 24.173], [1.148, 1.413, 18.944], [7.684, 8.267, 20.879], [6.0, 1.303, 24.594], [7.719, 4.833, 20.737], [1.079, 3.054, 22.784], [1.079, 10.056, 22.783], [7.443, 4.803, 23.068], [7.485, 10.142, 18.965], [2.192, 1.305, 23.072], [9.149, 6.568, 20.388], [7.925, 6.67, 18.726], [7.442, 8.304, 23.068], [6.365, 8.395, 19.154], [2.459, 4.819, 20.871], [7.818, 1.343, 21.056], [3.607, 10.055, 22.588], [4.856, 6.553, 24.172], [6.328, 6.553, 22.781], [3.608, 6.556, 22.588], [7.572, 4.514, 17.096], [5.911, 8.138, 17.108], [0.75, 8.304, 24.596], [7.763, 2.82, 18.96], [2.423, 1.296, 20.878], [9.074, 3.02, 20.47], [4.997, 4.667, 20.604], [2.578, 2.938, 18.891], [0.75, 1.303, 24.596], [5.42, 6.564, 19.109], [6.0, 4.802, 24.594], [4.854, 9.897, 18.658], [7.497, 6.476, 15.369], [10.478, 3.204, 18.728], [1.256, 3.724, 10.563], [2.208, 10.034, 18.895], [4.994, 1.197, 20.436], [4.248, 6.851, 17.303], [0.063, 9.997, 15.21], [7.236, 3.214, 13.821], [6.321, 8.124, 15.149], [4.683, 6.527, 15.257], [10.058, 2.043, 15.359], [3.854, 3.292, 17.006], [9.597, 7.984, 16.425], [9.936, 7.82, 13.771], [1.687, 3.589, 14.983], [2.181, 4.819, 17.171], [4.895, 0.903, 13.805], [5.022, 4.98, 17.31], [6.092, 1.908, 14.92], [5.206, 3.014, 18.719], [2.756, 6.623, 18.943], [0.474, 2.915, 13.639], [8.851, 2.8, 17.098], [1.789, 0.994, 16.717], [0.312, 6.363, 12.88], [3.074, 7.512, 14.57], [4.557, 8.854, 13.999], [3.38, 10.184, 17.117], [1.319, 8.13, 19.245], [6.08, 4.976, 15.549], [10.138, 8.504, 20.244]]}, "structure_after_r2SCAN": {"cell_angstrom": [10.5, 10.5, 30.0], "elements": "O Si O Si O O O O O O Si O Si O O O O Si O Si O O O Si O O Si O O O O Si Si Si O O Si O Si O O O O O O O Si Si Si O Si O Si Si O Si O O O O Si O Si Si O O O O O O Si O O Hf O O Hf Hf Hf Hf O Hf O O Hf O Hf Hf Hf Hf O Hf O O O Hf O O Hf Hf O O O O O O O O O O O Hf Hf O O O O O Hf O Hf Hf O Hf Hf O O O Hf O O O O O O O Hf O O O O O O O O Sc O O Sc O O Sc O O Sc O O O O O O Sc O O Sc Sc O Sc Sc O Sc Sc Sc O", "tags": "011100111010010010100100011001100000111000110001110100000111101111111011211212222112122221111221122112222122121211212221211211122221121111121211111111111111111111111111111111", "positions_angstrom": [[3.092, 1.121, 7.77], [9.343, 9.883, 10.695], [5.356, 5.96, 9.932], [6.587, 8.95, 11.244], [2.183, 6.984, 5.979], [3.866, 6.94, 8.02], [1.921, 2.439, 9.405], [9.704, 8.587, 9.697], [2.694, 10.151, 12.42], [9.058, 6.115, 8.688], [4.291, 10.217, 12.769], [5.565, 9.463, 7.612], [1.804, 0.98, 8.736], [0.154, 6.273, 10.761], [3.583, 2.873, 5.956], [0.832, 9.074, 6.618], [9.07, 0.83, 9.946], [8.568, 6.41, 7.178], [1.872, 10.455, 9.975], [7.041, 9.083, 8.174], [3.903, 4.361, 8.253], [4.693, 3.461, 14.892], [1.005, 6.893, 8.291], [4.42, 4.039, 6.739], [9.868, 6.897, 6.289], [6.237, 7.521, 11.974], [9.272, 8.786, 14.678], [9.535, 0.22, 5.61], [8.294, 2.97, 8.239], [1.234, 1.845, 11.997], [5.27, 9.829, 11.52], [8.001, 0.454, 6.142], [0.483, 0.132, 6.344], [3.167, 1.306, 6.165], [6.786, 10.088, 5.404], [8.024, 4.979, 6.555], [2.903, 5.676, 11.922], [7.115, 5.159, 11.868], [7.929, 3.838, 12.4], [7.524, 7.674, 7.42], [7.779, 2.079, 5.964], [0.487, 0.898, 7.791], [6.789, 8.704, 9.682], [9.493, 4.262, 12.813], [7.997, 10.326, 7.672], [5.934, 3.531, 6.946], [3.774, 6.914, 6.375], [8.746, 2.46, 9.776], [1.49, 0.301, 11.536], [2.332, 7.088, 12.414], [7.532, 3.424, 6.888], [4.486, 5.493, 12.295], [3.947, 5.738, 9.126], [5.308, 9.598, 6.015], [4.627, 8.132, 5.664], [0.841, 7.464, 6.767], [4.285, 0.281, 5.598], [7.82, 2.788, 11.131], [8.028, 9.574, 11.631], [0.079, 10.026, 11.737], [0.078, 0.784, 15.783], [4.343, 5.45, 5.911], [10.236, 7.016, 9.413], [5.826, 6.012, 11.484], [9.981, 3.412, 10.027], [1.314, 6.228, 14.615], [1.795, 4.558, 12.342], [2.805, 5.535, 10.262], [7.078, 1.644, 16.303], [1.712, 0.873, 5.533], [1.147, 4.96, 15.59], [7.738, 9.3, 14.562], [3.341, 3.076, 22.161], [8.687, 6.266, 16.558], [-0.152, 6.446, 18.346], [8.541, 8.322, 24.115], [3.487, 10.084, 20.052], [9.838, 3.071, 23.744], [1.927, 8.323, 22.643], [4.59, 3.071, 23.745], [6.062, 10.071, 22.353], [5.946, 1.228, 17.959], [4.714, 8.422, 20.268], [8.59, 6.57, 22.158], [8.591, 10.153, 20.08], [8.541, 1.324, 24.115], [9.838, 6.57, 23.743], [9.839, 10.07, 23.744], [7.175, 1.321, 22.64], [1.032, 4.823, 18.818], [2.151, 8.339, 20.526], [3.674, 2.929, 20.046], [2.738, 8.335, 16.204], [8.59, 10.07, 22.158], [3.292, 8.324, 24.119], [6.18, 4.657, 18.566], [9.838, 0.834, 17.244], [3.292, 4.828, 24.12], [1.926, 4.824, 22.644], [3.75, 6.529, 20.164], [10.052, 4.822, 15.99], [0.482, 4.821, 24.166], [3.292, 1.324, 24.118], [8.542, 4.823, 24.116], [0.813, 6.573, 22.355], [9.998, 4.841, 20.263], [8.592, 3.072, 22.157], [5.735, 8.32, 24.164], [9.975, 1.176, 19.922], [6.063, 3.071, 22.355], [4.496, 1.276, 16.399], [4.589, 10.07, 23.745], [0.933, 1.421, 18.561], [7.443, 8.284, 20.471], [5.734, 1.321, 24.166], [7.468, 4.85, 20.306], [0.812, 3.072, 22.356], [0.813, 10.073, 22.355], [7.176, 4.821, 22.64], [7.263, 10.15, 18.545], [1.925, 1.323, 22.644], [8.901, 6.61, 19.977], [7.703, 6.736, 18.318], [7.175, 8.322, 22.64], [6.126, 8.419, 18.748], [2.212, 4.827, 20.464], [7.557, 1.356, 20.626], [3.341, 10.072, 22.16], [4.589, 6.57, 23.744], [6.062, 6.571, 22.353], [3.341, 6.574, 22.16], [7.428, 4.527, 16.726], [5.642, 8.159, 16.755], [0.484, 8.322, 24.168], [7.513, 2.813, 18.549], [2.152, 1.324, 20.452], [8.818, 3.032, 20.053], [4.746, 4.664, 20.18], [2.322, 2.958, 18.45], [0.484, 1.321, 24.168], [5.207, 6.562, 18.725], [5.734, 4.82, 24.166], [4.636, 9.971, 18.256], [7.342, 6.505, 15.052], [10.23, 3.22, 18.341], [1.241, 3.829, 10.41], [2.0, 10.069, 18.479], [4.732, 1.224, 20.066], [3.994, 6.798, 16.952], [-0.108, 10.001, 14.832], [7.149, 3.372, 13.76], [6.158, 8.144, 14.842], [4.491, 6.59, 14.891], [9.962, 2.082, 15.003], [3.575, 3.319, 16.491], [9.462, 7.999, 16.106], [9.725, 7.802, 13.47], [1.733, 3.59, 14.937], [2.084, 5.032, 16.906], [4.768, 1.126, 13.285], [4.857, 4.976, 16.886], [5.866, 1.933, 14.636], [4.948, 3.002, 18.288], [2.542, 6.71, 18.598], [0.534, 2.994, 13.457], [8.666, 2.822, 16.687], [1.633, 0.988, 16.306], [0.179, 6.312, 12.752], [2.927, 7.661, 14.295], [4.44, 9.1, 13.963], [3.224, 10.193, 16.706], [1.093, 8.174, 18.789], [5.947, 4.991, 15.137], [9.896, 8.531, 19.799]]}, "run_times": ["melt and quench of 2 cells with the learned potential PET-MAD, 64 runs (174 atoms): 2,165 to 7,647 s each on 4 vCPUs (AMD EPYC, Intel Xeon).", "r²SCAN relaxation, 128 runs (174 atoms): 92 to 1,336 s each on 16 vCPUs (AMD EPYC, Intel Xeon).", "HSE06 single point, 4 runs (174 atoms): 486 to 856 s each on 16 vCPUs (AMD EPYC, Intel Xeon)."]}